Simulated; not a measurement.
{"formula": "Pb2UO2(PO4)2", "space_group": "P-1", "property": "electric field gradients and quadrupole couplings", "method": {"name": "r²SCAN", "program": "dft", "known_error": "In our tests on 74 crystals, 83 quadrupole couplings of various elements lay typically 10% from the measured ones, and within 25% four times in five, though small ones can be far off."}, "notes": ["The gradients are for atoms at rest. Vzz is the tensor's principal value of largest size. A coupling is the size of eQVzz/h, for the isotope's tabulated quadrupole moment Q (Stone, IAEA, INDC(NDS)-0833, 2021). A site's number counts its element's sites in the structure's order. The gradients are calculated with harder PAW data than usual, which can change the gradients at elements other than U by about a tenth.", "Spin–orbit coupling is left out, which can move the gradients at and beside Pb and U. In our tests it moved some heavy elements' by next to nothing, and Bi's in Bi₂Se₃ by over half.", "The remaining notes are on the crystal's structure and ground state.", "Where empty 5f levels set the gap, that in r²SCAN can be far narrower than a hybrid functional's, and we haven't tested it against measurement.", "With spin–orbit coupling a gap in r²SCAN is usually too narrow, so it needn't be nearer the real one than the gap without."], "caution": "Some of these results are doubtful; see the notes after them.", "values": {"sites": {"Pb1": {"Vzz_1e21_V_per_m2": -29.8, "asymmetry": 0.26}, "Pb2": {"Vzz_1e21_V_per_m2": -21.2, "asymmetry": 0.63}, "U": {"Vzz_1e21_V_per_m2": 91.6, "asymmetry": 0.23, "Vzz_axis": "towards a neighbouring O"}, "P1": {"Vzz_1e21_V_per_m2": 2.43, "asymmetry": 0.48}, "P2": {"Vzz_1e21_V_per_m2": 0.83, "asymmetry": 0.89}, "O1": {"Vzz_1e21_V_per_m2": 8.33, "asymmetry": 0.15, "isotope": "17O", "quadrupole_coupling_size_MHz": 5.16, "highest_NQR_line_MHz": 1.54}, "O2": {"Vzz_1e21_V_per_m2": 7.87, "asymmetry": 0.57, "isotope": "17O", "quadrupole_coupling_size_MHz": 4.87, "highest_NQR_line_MHz": 1.38}, "O3": {"Vzz_1e21_V_per_m2": 8.26, "asymmetry": 0.6, "isotope": "17O", "quadrupole_coupling_size_MHz": 5.11, "highest_NQR_line_MHz": 1.45}, "O4": {"Vzz_1e21_V_per_m2": 8.59, "asymmetry": 0.54, "isotope": "17O", "quadrupole_coupling_size_MHz": 5.32, "highest_NQR_line_MHz": 1.52}, "O5": {"Vzz_1e21_V_per_m2": 7.17, "asymmetry": 0.39, "isotope": "17O", "quadrupole_coupling_size_MHz": 4.44, "highest_NQR_line_MHz": 1.29}, "O6": {"Vzz_1e21_V_per_m2": 8.24, "asymmetry": 0.57, "isotope": "17O", "quadrupole_coupling_size_MHz": 5.1, "highest_NQR_line_MHz": 1.45}, "O7": {"Vzz_1e21_V_per_m2": 8.48, "asymmetry": 0.34, "isotope": "17O", "quadrupole_coupling_size_MHz": 5.25, "highest_NQR_line_MHz": 1.54}, "O8": {"Vzz_1e21_V_per_m2": 0.88, "asymmetry": 0.41, "isotope": "17O", "quadrupole_coupling_size_MHz": 0.544, "highest_NQR_line_MHz": 0.158}, "O9": {"Vzz_1e21_V_per_m2": 8.26, "asymmetry": 0.33, "isotope": "17O", "quadrupole_coupling_size_MHz": 5.11, "highest_NQR_line_MHz": 1.5}, "O10": {"Vzz_1e21_V_per_m2": -1.15, "asymmetry": 0.98, "isotope": "17O", "quadrupole_coupling_size_MHz": 0.712, "highest_NQR_line_MHz": 0.189}}}, "structure": {"cell": {"a": 6.682, "b": 6.873, "c": 10.485, "alpha": 86.09, "beta": 78.15, "gamma": 81.61}, "sites": [["Pb", "2i", 0.233, 0.45, 0.2274], ["Pb", "2i", 0.2259, 0.7993, 0.548], ["U", "2i", 0.3856, 0.1164, 0.8395], ["P", "2i", 0.1329, 0.9663, 0.1823], ["P", "2i", 0.2208, 0.3165, 0.5501], ["O", "2i", 0.0345, 0.1399, 0.851], ["O", "2i", 0.0436, 0.1601, 0.2475], ["O", "2i", 0.0923, 0.1637, 0.5205], ["O", "2i", 0.0876, 0.4829, 0.6329], ["O", "2i", 0.2651, 0.8273, 0.2659], ["O", "2i", 0.2993, 0.0046, 0.0587], ["O", "2i", 0.3371, 0.413, 0.425], ["O", "2i", 0.3569, 0.3631, 0.8921], ["O", "2i", 0.3811, 0.2048, 0.6258], ["O", "2i", 0.4272, 0.8662, 0.7881]], "relaxed_in": "r²SCAN", "starting_structure": "a measured one from the Crystallography Open Database"}, "ground_state": {"method": "r²SCAN", "program": "dft", "energy_above_hull_meV_per_atom": 0, "magnetic_order": "none"}, "notes_on_the_results": {"notes": ["Where the asymmetry is near 1, Vzz's sign and axis say little."]}, "run_times": {"this_property": ["r²SCAN single point with electric field gradients (30 atoms, 90 k-points, 800 eV cutoff): 73 s on 16 vCPUs (AMD EPYC)."]}}